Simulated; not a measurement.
{"title": "A matched pair for the selective deposition of HfO₂: Hf(NMe₂)₄, with SiMe₃(NMe₂) as the inhibitor, on W(110) and on nitrided HfO₂", "precursor": "Hf(NMe₂)₄ [tetrakis(dimethylamido)hafnium]", "inhibitor": "SiMe₃(NMe₂) [(dimethylamino)trimethylsilane]", "co-reactant": "H₂O [water]", "series": ["Selective deposition: Hf(NMe₂)₄ [tetrakis(dimethylamido)hafnium], after SiMe₃(NMe₂) [(dimethylamino)trimethylsilane], on two surfaces. The first is bare W(110), and the second is each member in turn"], "method": "Plane-wave PAW DFT, on periodic slabs. Learned potentials quenched any glass and proposed the poses and paths, and r²SCAN+rVV10 refined the lowest, so it gives the structures, bond lengths and charges. The other functionals' energies are single points on those structures, with hybrids only where the slab has a gap. A lower pose or path may exist, and only a few sorts of first reaction were searched. On a layer those were up to three sorts at what is left of the surface, and one attack on the inhibitor.", "known_errors": "Such calculations failed our test of whether they predict a measured selectivity. A kinetic rule, which we fixed beforehand, turned their energies into a call of growth on one surface, on the other, or with no selectivity. It was right for 22 of 50 published cases (44%), where always saying “no selectivity” is right for 25. Of the 25 selective cases it got 6 and had 3 backwards, and it called 9 of the other 25 selective. Where all the functionals agreed it was right for 19 of 38. On 24 further cases it got 11, as does that same guess. This tests the slabs, the energies and that rule together, and says nothing of any one energy's accuracy. The simpler comparisons of rates that are given here weren't tested themselves, and neither they nor the methods' agreement should be read as a forecast of whether or where a film grows. Each surface is one small, ideal patch, which is taken to stay as it is. A rate is that of the most reactive site that was found, however scarce, so a face with few such sites can seem as reactive as one with many. Steps, grain boundaries, dirt, later reactions, the precursor's decomposition in the gas and the growth of nuclei are left out, so a ratio of first steps' rates isn't a film's selectivity. This method's transition states missed our check against measurements: r²SCAN+rVV10 put 18 of 19, mostly of small molecules on silicon and metals, lower against the gas than experiments do, and was off by 0.38 eV on average (76% of their mean size, or 3.7 decades in a rate at 250 °C), and rev-vdW-DF2 by 0.30 eV (59%). A second check judged r²SCAN+rVV10's mean errors by pass marks that we fixed beforehand. Its measurements are mostly of small molecules, and its desorptions mostly of weakly bound ones, near 200 K. The 55 free-energy barriers to desorption from metals were 22% off, mostly too high, which passes, but is no better than guessing one value for all (rev-vdW-DF2 was 30% off, mostly too low, and misses). Without Au and Ag r²SCAN+rVV10's error is 32%, which would miss. The 31 on bare oxides and graphite were 18% off, which passes (rev-vdW-DF2 was 29% off, and misses). The 20 prefactors of desorption were 1.5 decades off, mostly too high, which only just passes, but is no better than guessing one value for all. The 16 free-energy barriers to a first reaction on metals were 26% off, mostly too low, which misses (rev-vdW-DF2 was 26% off, mostly too low, and misses). The 14 free-energy barriers to a layer's decomposition on metals were 51% off, mostly too high, which misses, and is no better than guessing one value for all (rev-vdW-DF2 was 50% off, and misses). The worst was four times too high, in a perfect layer that left its fragments no free site, and 3 more layers gave no value. The 10 chances that a precursor reacts at a collision were 4.2 decades off, too high in 8, which misses, and is no better than guessing one value for all (rev-vdW-DF2 was 4.0 decades off, too high in 8, and misses). About half of those references are our estimates from the dose that saturates a face, whereas the calculation is for its best site. The 12 chances that H₂ or CH₄ reacts at a collision with a metal were 1.6 decades off, too high in 12, which passes (rev-vdW-DF2 was 1.0 decades off, too high in 10, and passes). The 43 full layers' densities were 27% off, which misses. On metals the outcome was right for 42 of 43 molecules that react on heating, and 18 of 27 that leave whole, which misses. Another 5 of its slowest cases hadn't ended. No rate was checked for a precursor of Mo, Ru or Hf, on a native oxide, or for any precursor on a layer. The nitrided HfO₂ slab isn't in its lowest form. The values here count from the slab as it was prepared, unless they say otherwise. We didn't test whether a state has taken a lower form.", "definitions": "Energies are electronic ones, in eV, with no zero-point term. A binding energy, a top and a reaction energy count from the surface and the molecule apart, and are negative where they lie lower. A reaction's top is its highest saddle, or what stands in for one, and its products may lie higher still. Its barrier is that top above the whole molecule's bound state, as it's given. No barrier was searched between that state and the gas or a path's start, so the desorption barrier is taken as the binding's size. A reaction's values are those of the site where its path was followed, and its product may lie lower at another. A table of the fastest reaction's rates takes each method's own fastest at each temperature. But on a layer each reaction's way in from the gas was followed too, and gives the top where it's the harder step. A layer's loss counts from the intact layer, with any co-reactant apart. It's that of one of the better-held molecules, so a weaker one may go sooner, and the last ones later. A method that has no value for it is given r²SCAN+rVV10's in the fates. Those and the uptakes are a freshly dosed layer's, before any co-reactant. A star marks what is bound to the surface, and ·H a molecule or ligand that has taken up a hydrogen.", "rates": {"about": "Rates are by transition-state theory, from each named method's energies on r²SCAN+rVV10's structures, with a value for each temperature. The spread is the range of the methods' logarithms. rev-vdW-DF2 and optB88-vdW are close kin, so their agreement shows little. Gases are ideal, with their translation, rigid rotation, symmetry number and spin. Calculated vibrations are r²SCAN+rVV10's harmonic ones, of the whole molecule and of the surface's light atoms that it engages. A small imaginary one counts as real, and any under 50 cm⁻¹ is raised to that. Estimated vibrations come from a rule of ours, which turns a gas's rigid motions into soft vibrations and is fitted to calculated ones, so their prefactors are only typical ones. On 919 calculated states, most of them outside that fit, it misses the free energy's thermal part by 12% on average (about 13-fold in a rate at 280 °C), and by far more with bulky ligands, so it's shifted to match a like calculated state where there is one. For a bulky precursor that is bonded or reacting on an insulator's layer, that shift instead comes from fits of ours to how tightly its structure is held, made on about 4,000 calculated states. With each face left out in turn, they miss those states' thermal part by 5% on average (about threefold in a rate at 250 °C). They're less sure in the most crowded states, and at a top that is no saddle. On a conductor's layer the same fits are used, and are less sure, since they were made on insulators. They're corrected there by half of their mean miss on the clean face, for that precursor or else for others. Every site is taken to cover 0.2 nm², to match the calculated one, to ignore its neighbours and to trap each molecule that strikes it while it's empty. Desorption follows from that by detailed balance. “At once” marks a constant over kT/h, about 10¹³ s⁻¹, where this theory fails and no spread is given. A reaction's rate is how fast an unreacted site is converted for good, if that were its only reaction. A product can fall back until its by-product leaves, or until a further step uses it up, which is assumed to take a second. Only the time that a site spends unreacted is counted, so a rate can exceed that step's. A layer's group that leaves as a molecule counts as lost only once it's in the gas. An H atom that splits off an arriving molecule on a metal is assumed not to return. The rate includes the wait for a molecule, so it can't exceed the collisions, and methods that all reach that limit may still differ on the barrier. Tunnelling, other conformers and a weakly bound molecule's free gliding are left out, so the spread isn't the whole error. These are single steps on an ideal face, and not rates of growth.", "celsius": [150, 250, 350], "pressures_Pa": {"precursor": 10, "inhibitor": 100, "co-reactant": 100}}, "surfaces": {"W(110)": {"is": "bare W(110)", "work_function_eV": {"r²SCAN+rVV10": 4.99}}, "nitrided HfO₂": {"is": "aminated monoclinic HfO₂(001), with 3.8 bridging NH₂ and 3.8 bridging OH per nm²", "slab's_band_edges_from_the_vacuum_eV": {"r²SCAN+rVV10": {"highest_filled": -6.02, "lowest_empty": -1.75}, "HSE06-D3(BJ)": {"highest_filled": -6.7, "lowest_empty": -1.33}}}}, "precursor_on_the_clean_surfaces": {"W(110)": {"cell": "1.13 nm², 64 atoms before the gas, 3×3 k-points and 510 eV", "whole_molecule": {"held_by": "3 bonds between its Hf and the face's W and 3 bonds between its N and the face's W", "shortest_distances_Å": {"its Hf to the face's W": 2.97, "its N to the face's W": 2.3}, "its_most_stretched_bond": "Hf–N, by 7%", "bader_charge_of_the_bound_molecule_e": -0.37, "binding_energy_eV": {"r²SCAN+rVV10": -4.02, "rev-vdW-DF2": -3.41, "optB88-vdW": -3.36, "spread": "0.66 eV (16%)"}, "vibrations": "calculated", "desorption": {"log10_prefactor_per_second_at_250_C": 23.8, "log10_rate_constant_per_second": {"r²SCAN+rVV10": [-23.7, -14.6, -8.5], "rev-vdW-DF2": [-16.6, -8.8, -3.6], "optB88-vdW": [-15.9, -8.3, -3.2], "spread": [7.8, 6.3, 5.3]}}}, "fastest_reaction_by_r²SCAN+rVV10_at_250_C": {"equation": "Hf(NMe₂)₄ → C₈H₂₃HfN₄* + H*, by C–H scission", "sort": "scission of one of its C–H bonds", "lengths_at_its_top_Å": {"C–H, parting": 1.48}, "bader_charge_of_the_gas's_atoms_at_its_end_e": -1.24, "barrier_eV": {"r²SCAN+rVV10": 0.4, "rev-vdW-DF2": 0.37, "optB88-vdW": 0.44, "spread": "0.07 eV (18%)"}, "vibrations": "calculated", "log10_prefactor_per_second_at_250_C": 13.2}, "log10_rate_of_the_fastest_reaction_per_site_per_second": {"r²SCAN+rVV10": [4.1, 4.1, 4.0], "rev-vdW-DF2": [4.1, 4.1, 4.0], "optB88-vdW": [4.1, 4.1, 4.0], "spread": [0.0, 0.0, 0.0]}, "other_reactions": [{"equation": "Hf(NMe₂)₄ → Hf(NMe₂)₃* + NMe₂*", "doubts": ["Some of these results are doubtful; see the notes after them."], "notes_on_the_results": {"doubts": ["At 250 °C its product mostly falls back.", "One of its bonds parts where no saddle was located, so its saddle is that of another stage."]}}]}, "nitrided HfO₂": {"doubts": ["Some of these results are doubtful; see the notes after them."], "whole_molecule": {"held_by": "1 bond between its Hf and the face's O, 1 bond between its N and the face's Hf and 1 bond between its Hf and the face's N", "shortest_distances_Å": {"its Hf to the face's O": 2.12, "its N to the face's Hf": 2.39, "its Hf to the face's N": 2.75}, "its_most_stretched_bond": "Hf–N, by 18%", "bader_charge_of_the_bound_molecule_e": 0.0, "binding_energy_eV": {"r²SCAN+rVV10": -1.55, "rev-vdW-DF2": -0.96, "optB88-vdW": -1.37, "HSE06-D3(BJ)": -1.67, "ωB97M-V": -1.86, "spread": "0.90 eV (58%)"}, "vibrations": "calculated", "desorption": {"log10_prefactor_per_second_at_250_C": 23.9, "log10_rate_constant_per_second": {"r²SCAN+rVV10": [7.2, 10.4, 12.5], "rev-vdW-DF2": ["at once", "at once", "at once"], "optB88-vdW": [9.2, 12.1, "at once"], "HSE06-D3(BJ)": [5.6, 9.1, 11.5], "ωB97M-V": [3.4, 7.3, 10.0]}}}, "fastest_reaction_by_r²SCAN+rVV10_at_250_C": {"equation": "O–H* + Hf(NMe₂)₄ → O–Hf(NMe₂)₃* + HNMe₂", "doubts": ["Some of these results are doubtful; see the notes after them."], "sort": "exchange of its NMe₂ with the face's O–H", "lengths_at_its_top_Å": {"O–H, parting": 1.17, "H–N, forming": 1.36, "Hf–O, forming": 2.13}, "barrier_eV": {"r²SCAN+rVV10": 0.26, "rev-vdW-DF2": 0.2, "optB88-vdW": 0.22, "HSE06-D3(BJ)": 0.33, "ωB97M-V": 0.42, "spread": "0.22 eV (85%)"}, "top_eV": {"r²SCAN+rVV10": -1.28, "rev-vdW-DF2": -0.77, "optB88-vdW": -1.15, "HSE06-D3(BJ)": -1.34, "ωB97M-V": -1.44, "spread": "0.67 eV (52%)"}, "reaction_energy_with_the_by_product_in_the_gas_eV": {"r²SCAN+rVV10": -1.2, "rev-vdW-DF2": -0.94, "optB88-vdW": -1.25, "HSE06-D3(BJ)": -1.39, "ωB97M-V": -1.39, "spread": "0.45 eV (37%)"}, "the_same_with_the_product_settled_to_a_lower_form_which_the_rates_do_not_use_eV": {"r²SCAN+rVV10": -2.01, "rev-vdW-DF2": -1.53, "optB88-vdW": -1.86, "HSE06-D3(BJ)": -2.19, "ωB97M-V": -2.36, "spread": "0.83 eV (41%)"}, "desorption_barrier_of_the_by_product_eV": {"r²SCAN+rVV10": 0.82, "rev-vdW-DF2": 0.62, "optB88-vdW": 0.77, "HSE06-D3(BJ)": 0.71, "ωB97M-V": 0.95, "spread": "0.33 eV (40%)"}, "vibrations": "calculated", "log10_prefactor_per_second_at_250_C": 14.0, "notes_on_the_results": {"doubts": ["Another proposed path, which might be lower, came to nothing in DFT.", "On its path the molecule comes near its periodic image, so the values include that contact."]}}, "log10_rate_of_the_fastest_reaction_per_site_per_second": {"r²SCAN+rVV10": [4.1, 4.1, 3.7], "rev-vdW-DF2": [2.6, 1.0, -0.1], "optB88-vdW": [4.1, 4.0, 2.9], "HSE06-D3(BJ)": [4.1, 4.1, 3.9], "ωB97M-V": [4.1, 4.1, 4.0], "spread": [1.5, 3.1, 4.1]}, "other_reactions": [{"equation": "Hf(NMe₂)₄ → HfC₈H₂₄N₄(H)*, with what it took from the face in brackets", "doubts": ["Some of these results are doubtful; see the notes after them."], "r²SCAN+rVV10": {"top_eV": -1.27, "reaction_energy_eV": -2.02}, "notes_on_the_results": {"doubts": ["At 250 °C its product mostly falls back.", "On its path the molecule comes near its periodic image, so the values include that contact.", "Its reaction energy is that of a lower form of the product, to which no way was calculated."]}}, {"equation": "N–H* + Hf(NMe₂)₄ → N–Hf(NMe₂)₃* + HNMe₂", "r²SCAN+rVV10": {"top_eV": -0.94, "reaction_energy_with_the_by_product_in_the_gas_eV": -1.12, "the_same_with_the_product_settled_to_a_lower_form_which_the_rates_do_not_use_eV": -1.32}}], "notes_on_the_results": {"doubts": ["The bound molecule comes within 2.5 Å of its periodic image, so its energy includes that contact."]}}}, "inhibitor_on_the_clean_surfaces": {"W(110)": {"cell": "1.13 nm², 64 atoms before the gas, 3×3 k-points and 510 eV", "whole_molecule": {"held_by": "1 bond between its N and the face's W", "shortest_distances_Å": {"its N to the face's W": 2.41}, "its_most_stretched_bond": "Si–N, by 6%", "bader_charge_of_the_bound_molecule_e": -0.08, "binding_energy_eV": {"r²SCAN+rVV10": -1.38, "rev-vdW-DF2": -1.11, "optB88-vdW": -1.14, "spread": "0.27 eV (20%)"}, "vibrations": "calculated", "desorption": {"log10_prefactor_per_second_at_250_C": 19.1, "log10_rate_constant_per_second": {"r²SCAN+rVV10": [3.1, 6.2, 8.3], "rev-vdW-DF2": [6.4, 8.8, 10.5], "optB88-vdW": [6.1, 8.6, 10.2], "spread": [3.3, 2.6, 2.2]}}}, "fastest_reaction_by_r²SCAN+rVV10_at_250_C": {"equation": "SiMe₃(NMe₂) → C₅H₁₄NSi* + H*, by C–H scission", "doubts": ["Some of these results are doubtful; see the notes after them."], "sort": "scission of one of its C–H bonds", "lengths_at_its_top_Å": {"C–H, parting": 1.39}, "bader_charge_of_the_gas's_atoms_at_its_end_e": -1.13, "barrier_eV": {"r²SCAN+rVV10": 0.32, "rev-vdW-DF2": 0.34, "optB88-vdW": 0.43, "spread": "0.11 eV (34%)"}, "vibrations": "calculated", "log10_prefactor_per_second_at_250_C": 12.1, "notes_on_the_results": {"doubts": ["Its reaction energy is that of a lower form of the product, to which no way was calculated."]}}, "log10_rate_of_the_fastest_reaction_per_site_per_second": {"r²SCAN+rVV10": [5.4, 5.3, 5.3], "rev-vdW-DF2": [5.4, 5.3, 4.8], "optB88-vdW": [5.4, 5.2, 4.4], "spread": [0.0, 0.1, 0.9]}, "other_reactions": [{"equation": "SiMe₃(NMe₂) → SiMe₃* + NMe₂*", "doubts": ["Some of these results are doubtful; see the notes after them."], "notes_on_the_results": {"doubts": ["No path was found.", "On its path the molecule comes near its periodic image, so the values include that contact."]}}]}, "nitrided HfO₂": {"whole_molecule": {"held_by": "1 hydrogen bond between its N and the face's H", "shortest_distances_Å": {"its N to the face's H": 2.1}, "bader_charge_of_the_bound_molecule_e": 0.02, "binding_energy_eV": {"r²SCAN+rVV10": -0.72, "rev-vdW-DF2": -0.6, "optB88-vdW": -0.81, "HSE06-D3(BJ)": -0.86, "ωB97M-V": -0.77, "spread": "0.26 eV (36%)"}, "vibrations": "calculated", "desorption": {"log10_prefactor_per_second_at_250_C": 17.4, "log10_rate_constant_per_second": {"r²SCAN+rVV10": [10.1, 11.5, 12.5], "rev-vdW-DF2": [11.5, 12.7, "at once"], "optB88-vdW": [9.0, 10.6, 11.7], "HSE06-D3(BJ)": [8.5, 10.2, 11.3], "ωB97M-V": [9.5, 11.0, 12.0], "spread": [3.0, 2.5, null]}}}, "fastest_reaction_by_r²SCAN+rVV10_at_250_C": {"equation": "O–H* + SiMe₃(NMe₂) → O–SiMe₃* + HNMe₂", "doubts": ["Its top is the highest structure on the lowest way through all that DFT's search calculated, and may be no true saddle.", "Some of these results are doubtful; see the notes after them."], "sort": "exchange of its NMe₂ with the face's O–H", "lengths_at_its_top_Å": {"O–H, parting": 1.65, "H–N, forming": 1.07, "Si–O, forming": 2.31}, "barrier_eV": {"r²SCAN+rVV10": 1.15, "rev-vdW-DF2": 1.19, "optB88-vdW": 1.17, "HSE06-D3(BJ)": 1.31, "ωB97M-V": 1.12, "spread": "0.19 eV (17%)"}, "top_eV": {"r²SCAN+rVV10": 0.43, "rev-vdW-DF2": 0.59, "optB88-vdW": 0.35, "HSE06-D3(BJ)": 0.45, "ωB97M-V": 0.35, "spread": "0.24 eV (56%)"}, "reaction_energy_with_the_by_product_in_the_gas_eV": {"r²SCAN+rVV10": -0.18, "rev-vdW-DF2": -0.06, "optB88-vdW": -0.22, "HSE06-D3(BJ)": -0.29, "ωB97M-V": -0.26, "spread": "0.23 eV (128%)"}, "desorption_barrier_of_the_by_product_eV": {"r²SCAN+rVV10": 0.37, "rev-vdW-DF2": 0.3, "optB88-vdW": 0.42, "HSE06-D3(BJ)": 0.39, "ωB97M-V": 0.38, "spread": "0.12 eV (32%)"}, "vibrations": "calculated", "log10_prefactor_per_second_at_250_C": 9.5, "notes_on_the_results": {"doubts": ["An approximate top stands in for its transition state, so its rate is rough."]}}, "log10_rate_of_the_fastest_reaction_per_site_per_second": {"r²SCAN+rVV10": [-9.6, -8.3, -7.4], "rev-vdW-DF2": [-11.5, -9.8, -8.7], "optB88-vdW": [-8.7, -7.5, -6.8], "HSE06-D3(BJ)": [-9.7, -8.4, -7.5], "ωB97M-V": [-8.6, -7.5, -6.7], "spread": [2.9, 2.3, 2.0]}, "other_reactions": [{"equation": "SiMe₃(NMe₂) → SiMe₃* + NMe₂*", "r²SCAN+rVV10": {"top_eV": 0.25, "reaction_energy_eV": 0.06}, "notes_on_the_results": {"doubts": ["At 250 °C its product mostly falls back."]}}, {"equation": "N–H* + SiMe₃(NMe₂) → N–SiMe₃* + HNMe₂", "r²SCAN+rVV10": {"top_eV": 0.82, "reaction_energy_with_the_by_product_in_the_gas_eV": -0.28}, "notes_on_the_results": {"doubts": ["A path with a saddle 0.75 eV lower was passed over, for its poorer product or its other stages."]}}]}}, "inhibitor_layers": {"W(110)": {"form": "a layer of SiC₅H₁₄N from SiMe₃(NMe₂), held by C–W and N–W bonds (SiMe₃(NMe₂) → SiC₅H₁₄N* + ½ H₂)", "molecules_in_the_cell": 3, "molecules_per_nm2": 2.0, "height_Å": 5.4, "bonds_to_the_face": {"Si–W": {"for_each_molecule": 0.3, "mean_Å": 3.18}, "C–W": {"for_each_molecule": 2.3, "mean_Å": 2.36}, "N–W": {"for_each_molecule": 1.0, "mean_Å": 2.4}}, "share_of_the_face_hidden_from_above": 0.84, "widest_opening_from_above_Å": 1.4, "widest_opening_with_one_missing_Å": 7.0, "energy_of_adding_the_first_eV": {"r²SCAN+rVV10": -1.63, "rev-vdW-DF2": -1.39, "optB88-vdW": -1.34, "spread": "0.29 eV (18%)"}, "loss_by_heat": {"equation": "C₅H₁₄NSi* → CH₂* + C₄H₁₂NSi*", "doubts": ["Only the scission of one of each molecule's Si–C bonds was searched. Its other bonds may part far sooner.", "Some of these results are doubtful; see the notes after them."], "vibrations": "calculated and estimated", "log10_rate_of_crossing_its_top_per_molecule_per_second": {"r²SCAN+rVV10": [10.7, 11.0, 11.3], "rev-vdW-DF2": [10.5, 10.9, 11.1], "optB88-vdW": [9.7, 10.2, 10.6], "spread": [1.0, 0.8, 0.7]}, "notes_on_the_results": {"doubts": ["By r²SCAN+rVV10 at 250 °C its product mostly falls back, so its rate of crossing is an upper limit on its decomposing by this path.", "In C₅H₁₄NSi* → CH₂* + C₄H₁₂NSi* nothing was followed to the gas. Its products lie where the path ended, which may be far above their lowest places. So the molecule may decompose nearly as fast as it crosses that top."]}}, "loss_by_H₂O": {"equation": "C₅H₁₄NSi* + H₂O → SiMe₃(NMe₂) + OH*", "doubts": ["Some of these results are doubtful; see the notes after them."], "reaction_energy_with_the_by_product_in_the_gas_eV": {"r²SCAN+rVV10": 0.43, "rev-vdW-DF2": 0.32, "optB88-vdW": 0.3, "spread": "0.13 eV (30%)"}, "the_same_with_the_product_settled_to_a_lower_form_which_the_rates_do_not_use_eV": {"r²SCAN+rVV10": 0.1, "rev-vdW-DF2": 0.02, "optB88-vdW": 0.02, "spread": "0.08 eV (80%)"}, "vibrations": "calculated", "log10_rate_per_molecule_per_second": {"r²SCAN+rVV10": [-1.4, -0.8, -0.4], "rev-vdW-DF2": [-1.6, -1.0, -0.5], "optB88-vdW": [-0.6, -0.1, 0.2], "spread": [1.0, 0.9, 0.7]}, "notes_on_the_results": {"doubts": ["The layer is crowded, in that its weakest molecule gains 0.3 eV less than a lone one in r²SCAN+rVV10. Any one molecule's loss can relieve that, so a fast loss may only thin the layer."]}}}, "nitrided HfO₂": {"no_layer": "No layer was built, since by r²SCAN+rVV10 the whole molecule leaves within a second even at 100 °C, and no reaction that was found would leave a lasting product within an hour at 1 kPa and up to 400 °C."}}, "precursor_on_a_layer_with_one_molecule_missing": {"W(110)": {"note": "These take the layer as given, though r²SCAN+rVV10 doesn't show it to stay at 150 or 250 or 350 °C.", "cell": "1.48 nm², with 126 atoms in the slab and its layer, 2×2 k-points and a cutoff of 510 eV", "not_searched": ["No further reaction was searched, since in the learned potential the precursor reacts freely with the face itself."], "whole_molecule": {"held_by": "bonding of its Hf to the face's W and bonding of its N to the face's W", "shortest_distances_Å": {"its Hf to the face's W": 2.97}, "height_of_its_Hf_above_the_undisturbed_layer's_highest_heavy_atom_Å": -2.2, "bader_charge_of_the_bound_molecule_e": -0.47, "binding_energy_eV": {"r²SCAN+rVV10": -2.35, "rev-vdW-DF2": -1.78, "optB88-vdW": -1.86, "spread": "0.57 eV (24%)"}, "vibrations": "estimated", "desorption": {"log10_prefactor_per_second_at_250_C": 25.2, "log10_rate_constant_per_second": {"r²SCAN+rVV10": [-2.1, 3.1, 6.6], "rev-vdW-DF2": [4.7, 8.7, 11.3], "optB88-vdW": [3.8, 7.9, 10.7], "spread": [6.8, 5.6, 4.7]}}}, "fastest_reaction_by_r²SCAN+rVV10_at_250_C": {"equation": "Hf(NMe₂)₄ → C₈H₂₃HfN₄* + H*, by C–H scission", "doubts": ["Some of these results are doubtful; see the notes after them."], "sort": "scission of one of its C–H bonds", "lengths_at_its_top_Å": {"C–H, parting": 1.37}, "barrier_eV": {"r²SCAN+rVV10": 0.35, "rev-vdW-DF2": 0.31, "optB88-vdW": 0.34, "spread": "0.04 eV (11%)"}, "vibrations": "estimated", "log10_prefactor_per_second_at_250_C": 13.7, "notes_on_the_results": {"doubts": ["Its saddle wasn't followed down to the reactants and the products."]}}, "log10_rate_of_the_fastest_reaction_per_site_per_second": {"r²SCAN+rVV10": [4.1, 4.1, 4.0], "rev-vdW-DF2": [4.1, 4.1, 3.8], "optB88-vdW": [4.1, 4.1, 4.0], "spread": [0.0, 0.0, 0.2]}}}, "comparison": {"about": "These are calculated steps on ideal slabs, and no forecast of whether or where a film grows, even where the methods agree. A rule that we built on such steps called 22 of 50 published cases of selective deposition rightly (44%), where always saying “no selectivity” gets 25. What follows comes from the same states as the rates above. The precursor's uptake is how often an empty site gains it for at least a second. Where the bound molecule stays that long, every collision is assumed to count, less any that a calculated saddle before that state turns back. Otherwise it's the collisions times the chance of its likeliest reaction that leaves its central atom there. It has a range where a product can fall back or carry that atom off, or where the whole molecule, if it ignored its neighbours, would fill most sites but leaves within a second, as the further step that uses that state up takes a second or no time. Where r²SCAN+rVV10 has a by-product leave within that second, its calculated exit is the further step, and gives no range. By our own criterion the inhibitor stays where a lone molecule takes the layer's form within 100 s at 100 Pa, and then can't return to the gas within a second. A form that loses an H to a metal, or an acidic one to a bare metallic nitride's N or a metal's adsorbed O (whose hop to the metal is assumed), stays instead unless it's over 0.2 eV uphill in free energy, with that H adsorbed or gone as H₂ at 0.1 Pa, and always where we lack the H's energy. The layer is then taken to be complete, unless heat removes one of its molecules, or takes one over the top of a scission on a metal (other than a β hydrogen's), within a second, which may only thin it, and the precursor then has no rate. Nor has it where a form that wouldn't last crosses such a top, or loses one of two fragments other than H, sooner than it returns to the gas. Otherwise, where no form stays the surface is taken to be clean, though a few molecules may still break there, and where only another form does, whose layer wasn't calculated, the precursor has no rate. A layer is full by our own cut-off on what a further molecule gains, and a missing molecule's site is as it was before the inhibitor came. Further bonds, cross-links and reactions of a molecule's leftover ligands are left out, and only a few sorts of loss were searched. A form that has given off a by-product is assumed not to return, though on a hydroxylated oxide it might, by taking a neighbouring OH's proton.", "the_inhibitor's_fate": {"W(110)": {"note": "These leave out a possible way of decomposing, which wasn't searched.", "r²SCAN+rVV10": ["thins or decomposes", "thins or decomposes", "thins or decomposes"], "rev-vdW-DF2": ["thins or decomposes", "thins or decomposes", "thins or decomposes"], "optB88-vdW": ["thins or decomposes", "thins or decomposes", "thins or decomposes"]}, "nitrided HfO₂": {"r²SCAN+rVV10": ["reacts too slowly to stay", "reacts too slowly to stay", "reacts too slowly to stay"], "rev-vdW-DF2": ["reacts too slowly to stay", "reacts too slowly to stay", "reacts too slowly to stay"], "optB88-vdW": ["reacts too slowly to stay", "reacts too slowly to stay", "reacts too slowly to stay"], "HSE06-D3(BJ)": ["reacts too slowly to stay", "reacts too slowly to stay", "reacts too slowly to stay"], "ωB97M-V": ["reacts too slowly to stay", "reacts too slowly to stay", "reacts too slowly to stay"]}}, "log10_of_the_precursor's_uptake_on_W(110)_over_that_on_nitrided HfO₂": {"without the inhibitor": {"r²SCAN+rVV10": [0.0, 0.0, 0.3], "rev-vdW-DF2": [1.5, 3.1, 4.2], "optB88-vdW": [0.0, 0.1, 1.2], "spread": [1.5, 3.1, 3.9]}}, "at_250_C": {"the inhibitor": "By r²SCAN+rVV10, on W(110) the inhibitor thins or decomposes, and on nitrided HfO₂ it reacts too slowly to stay. On W(110) heat breaks up a better-held molecule of the layer in very roughly 10^-11 s (C₅H₁₄NSi* → CH₂* + C₄H₁₂NSi*, -0.3 eV), though its fragments may rejoin. What that leaves can differ from the calculated gap. On W(110) H₂O removes a better-held molecule of the layer in about 10^1 s (C₅H₁₄NSi* + H₂O → SiMe₃(NMe₂) + OH*, +0.4 eV), which may only thin it, as it's crowded. What that leaves can differ from the calculated gap.", "without the inhibitor": "By r²SCAN+rVV10, on W(110) the precursor binds by 4.0 eV and stays, and is assumed to be taken up at every collision, which is an upper limit, as any barrier on its way in is left out. On nitrided HfO₂ the precursor is taken up by reacting (O–H* + Hf(NMe₂)₄ → O–Hf(NMe₂)₃* + HNMe₂), at about 10^4 s⁻¹. Its calculated uptake is within tenfold on the two by r²SCAN+rVV10 and optB88-vdW, but at least tenfold faster on W(110) by rev-vdW-DF2. It's over 1 s⁻¹ on both by all 3 methods."}}}